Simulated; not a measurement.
{"formula": "KTi2Cl6", "space_group": "C2/m", "property": "magnetic ground state among collinear orders", "method": {"name": "r²SCAN+U+rVV10 (U = 1.4 eV on Ti)", "program": "dft", "known_error": "On oxides and halides with a U in our tests, it told rightly whether a magnet has a net moment or is an antiferromagnet in 158 of 184, missed measured ordered moments by 0.3 μB on average, and gave an order to 10 of 11 that really have none. Its competing phases and elements may have used any of our builds. Put on one zero, their energies agreed within 0.13 meV per atom in nine of ten, but about one magnetic run in fifty ended in another state."}, "notes": ["The moments are spins alone, and a site's is that within a sphere whose radius is about 0.4 of its atom's shortest bond.", "In our tests on five chlorides and bromides, the gap in r²SCAN with a U was up to 1.5 eV too narrow.", "A U can give moments to a compound with one d electron that really has none, as it does the metal SrVO₃, and VO₂, whose ions really pair.", "With a U, an order of the d orbitals can distort a crystal far more than it really does."], "caution": "Some of these results are doubtful; see the notes after them.", "values": {"magnetic_order": "ferromagnetic", "kind_of_order_is_decided_in_this_method": false, "net_moment_μB_per_formula_unit": 3.0, "magnetisation_T": 0.14, "site_moments_μB": {"Ti": 1.2}, "list_of_orders": [{"order": "parallel spins", "energy_meV_per_magnetic_atom": 0}, {"order": "spins opposed in none of the Ti–Ti pairs at 3.43 Å, none at 3.76 Å, all at 7.02 Å and none at 7.35 Å", "energy_meV_per_magnetic_atom": 0.0}, {"order": "spins opposed in none of the Ti–Ti pairs at 3.43 Å, half at 3.76 Å, none at 7.02 Å and none at 7.35 Å", "energy_meV_per_magnetic_atom": 1.2}, {"order": "spins opposed in none of the Ti–Ti pairs at 3.43 Å, half at 3.76 Å, all at 7.02 Å and none at 7.35 Å", "energy_meV_per_magnetic_atom": 1.2}, {"order": "spins opposed in all of the Ti–Ti pairs at 3.43 Å, half at 3.76 Å, all at 7.02 Å and none at 7.35 Å", "energy_meV_per_magnetic_atom": 114}]}, "structure": {"cell": {"a": 6.406, "b": 10.778, "c": 7.021, "beta": 90.55}, "sites": [["K", "2a", 0, 0, 0], ["Ti", "4h", 0, 0.341, 0.5], ["Cl", "4i", 0.369, 0, 0.7194], ["Cl", "8j", 0.1727, 0.176, 0.305]], "relaxed_in": "r²SCAN+U+rVV10 (U = 1.4 eV on Ti)", "starting_structure": "a calculated one from the Alexandria database"}, "ground_state": {"method": "r²SCAN+U+rVV10", "program": "dft", "energy_above_hull_meV_per_atom": 7}, "notes_on_the_results": {"notes": ["By their coarse meshes of k-points, the list's energies can be several meV off.", "The crystal's relaxation began in space group P-31m with 9 atoms in the primitive cell, and didn't keep that symmetry.", "The magnetic order is undecided, since the lowest states are too close to rank with confidence. One of them has opposed spins and no net moment, and the values are for another.", "This is the lowest state found from 16 collinear starts. The list's distances and energies, per Ti, are from rougher runs with fewer k-points, on the structure relaxed from parallel spins. With the full k-points, and relaxed only where that promised a gain, the best other state lies within 0.1 meV per Ti of it. In the rougher runs, an opposed order at +2.9 meV per Ti has a gap in r²SCAN+U+rVV10 that is 0.14 eV wider than parallel spins'. The list leaves out further states, from +1.2 up.", "The electrons with a U may settle in several states, and this is the lowest that a search found in this cell. The orbitals with a U have less symmetry than the starting structure, and the atoms were free to follow. A run that starts from free atoms' orbitals, with high parallel spins, ends instead in a metal. That lies 25 meV per atom above the lowest state that a search of the orbitals finds, with both on a starting guess that a learned potential had relaxed and DFT hadn't."]}}